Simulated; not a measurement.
{"formula": "AgPb5Cl12", "space_group": "C2/m", "property": "electric field gradients and quadrupole couplings", "method": {"name": "r²SCAN+rVV10", "program": "dft", "known_error": "In our tests on 74 crystals, none a known magnet or with a U, 83 quadrupole couplings lay typically 10% from the measured ones, but small ones can be far off, and in four salts with nearly degenerate d orbitals Fe's Mössbauer splittings were mostly 1.6 to 3 times too large."}, "notes": ["The gradients are for atoms at rest. Vzz is the tensor's principal value of largest size. A coupling is the size of eQVzz/h, for the isotope's tabulated quadrupole moment Q (Stone, IAEA, INDC(NDS)-0833, 2021). A site's number counts its element's sites in the structure's order.", "Spin–orbit coupling is left out, which can move the gradients at and beside Pb. In our tests it moved some heavy elements' by next to nothing, and Bi's in Bi₂Se₃ by over half.", "We haven't compared a gradient at Pb1, Pb2 and Pb3 with measurement, so the known error doesn't cover it.", "The gradients are those of the magnetic state, whose order, uneven filling of the orbitals or slight distortion can give a site a gradient or an asymmetry that the structure's symmetry forbids. Where it makes a site's atoms differ, the largest is given. An NQR line leaves out the hyperfine field of that order, which would split it.", "The remaining notes are on the crystal's structure and ground state.", "Without a U, the gap in r²SCAN+rVV10 of a compound with moments on an open d shell can be several times too narrow.", "r²SCAN+rVV10 can choose the wrong magnetic order, or give one to a crystal that really has none."], "caution": "The crystal's structure or ground state is in some doubt; see the notes after the results.", "structure": {"cell": {"a": 7.568, "b": 12.819, "c": 11.305, "beta": 105.47}, "sites": [["Ag", "2a", 0, 0, 0], ["Pb", "2d", 0, 0.5, 0.5], ["Pb", "4g", 0, 0.3402, 0], ["Pb", "4h", 0, 0.1661, 0.5], ["Cl", "4i", 0.1182, 0, 0.3677], ["Cl", "4i", 0.2987, 0, 0.8613], ["Cl", "8j", 0.1136, 0.3308, 0.3617], ["Cl", "8j", 0.201, 0.1395, 0.1171]], "relaxed_in": "r²SCAN+rVV10", "starting_structure": "a calculated one from the Alexandria database"}, "values": {"sites": {"Ag": {"Vzz_1e21_V_per_m2": -5.91, "asymmetry": 0.23}, "Pb1": {"Vzz_1e21_V_per_m2": 11.1, "asymmetry": 0.69}, "Pb2": {"Vzz_1e21_V_per_m2": 13.9, "asymmetry": 0.75}, "Pb3": {"Vzz_1e21_V_per_m2": 11.2, "asymmetry": 0.18}, "Cl1": {"Vzz_1e21_V_per_m2": -2.52, "asymmetry": 0.16, "Vzz_axis": "at 59° to its shortest bond (to Pb)", "isotope": "35Cl", "quadrupole_coupling_size_MHz": 4.98, "highest_NQR_line_MHz": 2.5}, "Cl2": {"Vzz_1e21_V_per_m2": -6.73, "asymmetry": 0.36, "Vzz_axis": "at 83° to its shortest bond (to Pb)", "isotope": "35Cl", "quadrupole_coupling_size_MHz": 13.3, "highest_NQR_line_MHz": 6.79}, "Cl3": {"Vzz_1e21_V_per_m2": -1.56, "asymmetry": 0.37, "Vzz_axis": "at 50° to its shortest bond (to Pb)", "isotope": "35Cl", "quadrupole_coupling_size_MHz": 3.09, "highest_NQR_line_MHz": 1.58}, "Cl4": {"Vzz_1e21_V_per_m2": 11.6, "asymmetry": 0.33, "Vzz_axis": "towards a neighbouring Ag", "isotope": "35Cl", "quadrupole_coupling_size_MHz": 22.9, "highest_NQR_line_MHz": 11.6}}}, "ground_state": {"method": "r²SCAN+rVV10", "program": "dft", "energy_above_hull_meV_per_atom": 90, "magnetic_order": "antiferromagnetic", "kind_of_order_is_decided_in_this_method": false}, "notes_on_the_results": {"notes": ["By Löwdin's projections, Cl1's p orbital along the axis of Vzz holds 1.86 electrons, and the two across it 1.79 each on average; Cl2's p orbital along the axis of Vzz holds 1.92 electrons, and the two across it 1.78 each on average; Cl4's p orbital along the axis of Vzz holds 1.71 electrons, and the two across it 1.87 each on average. These counts move charge from anions to cations, so they compare only between sites with like neighbours, and to about 0.03 electron. In our tests an imbalance of under 0.2 electron followed the gradient poorly.", "The remaining notes are on the crystal's structure and ground state.", "The crystal's relaxation moved far from the starting structure.", "The magnetic order is undecided, since the lowest states are too close to rank with confidence. The spins lie 7.4 Å or more apart and hardly couple, so they would be paramagnetic at all but the lowest temperatures.", "The gap depends on the order: in r²SCAN+rVV10 and on the same k-points, another state, with a net moment of 1.0 μB per formula unit, has a gap that is 0.08 eV narrower.", "The ground state's band edges weren't searched for again with spin–orbit coupling, so its gap with that may be too wide."]}, "run_times": {"this_property": ["r²SCAN+rVV10 single point with electric field gradients (36 atoms, 48 k-points, spin-polarised): 1.9 min on 16 vCPUs (Intel Xeon).", "r²SCAN+rVV10 single point (36 atoms, 48 k-points, spin-polarised): 2.0 min on 16 vCPUs (Intel Xeon).", "Together these used 63 vCPU-minutes."]}}